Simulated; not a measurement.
{"formula": "Y3Co4Ge4", "space_group": "I-43m", "property": "relaxed structure and formation energy", "method": {"name": "r²SCAN", "program": "dft", "known_error": "On magnetic metals in our tests, it missed measured formation enthalpies by 0.08 eV per atom and volumes by 2% on average. Its competing phases and elements may have used any of our builds. Put on one zero, their energies agreed within 0.13 meV per atom in nine of ten, but about one magnetic run in fifty ended in another state."}, "notes": ["A learned potential took the relaxation's first steps, and DFT finished it. No distortion of lower symmetry was looked for, except any that an order of spins or orbitals brings, so the crystal may be unstable against one.", "The hull is built from a list of measured and predicted phases of these elements, in the same method. Most of those were relaxed by a learned potential and then loosely by DFT, which in a few left the potential's cell as it was.", "In our tests the cohesive energies of 22 transition metals missed by 0.4 eV per atom on average, and a compound carries its elements' errors in proportion.", "The states at the Fermi level are averaged over about 0.1 eV.", "The formation energy is relative to hcp Y (ferromagnetic in r²SCAN, unlike the real metal; the moments lower that metal by about 40 meV per Y atom), ferromagnetic fcc Co (lower in r²SCAN than its usual form) and diamond Ge.", "r²SCAN puts the magnetic metals Cr, Fe and Co too low in energy beside many of their compounds, so one that has been made can seem unstable, most of all where that element is among its competing phases. In our tests, the formation energies of CoSb, Co₂P, Zr₂Co, HfCo₂, FeGe, FeSi and Cr₃Si lay about 0.1 to 0.2 eV per atom above measured ones, but those of Pt's alloys with Cr or Fe (CrPt₃, FePt, FePt₃ and Fe₃Pt) lay about as far below.", "r²SCAN can give a metal moments that are too large, or that the real one lacks, and can choose the wrong order."], "structure": {"cell": {"a": 7.231}, "sites": [["Y", "6b", 0, 0.5, 0.5], ["Co", "8c", 0.1292, 0.1292, 0.1292], ["Ge", "8c", 0.3098, 0.3098, 0.3098]], "relaxed_in": "r²SCAN", "before_relaxation": {"source": "a calculated one from the Alexandria database", "space_group": "I-43m", "cell": {"a": 7.249}, "sites": [["Y", "6b", 0, 0.5, 0.5], ["Co", "8c", 0.1267, 0.1267, 0.1267], ["Ge", "8c", 0.3073, 0.3073, 0.3073]]}}, "values": {"formation_energy_eV_per_atom": -0.56, "energy_above_hull_meV_per_atom": 52, "cohesive_energy_eV_per_atom": 4.81, "band_gap_eV": 0.0, "states_at_fermi_level_per_eV_per_atom": 0.38, "unenhanced_sommerfeld_coefficient_mJ_per_K2_per_mol_of_atoms": 0.89, "density_g_per_cm3": 6.96, "volume_Å3_per_atom": 17.19, "magnetic_order": "antiferromagnetic", "kind_of_order_is_decided_in_this_method": true, "net_moment_μB_per_formula_unit": 0.0, "dimensions_of_bonding": 3, "is_polar": false, "nearest_neighbours_Å": {"Co–Ge": 2.26, "Y–Ge": 2.97}, "neighbours": {"Y": "8 Ge (4 at 2.97 and 4 at 3.45 Å), 4 Co at 2.99 Å and 4 Y at 3.62 Å", "Co": "4 Ge (1 at 2.26 and 3 at 2.39 Å), 3 Co at 2.64 Å and 3 Y at 2.99 Å", "Ge": "4 Co (1 at 2.26 and 3 at 2.39 Å) and 6 Y (3 at 2.97 and 3 at 3.45 Å)"}, "shortest_distances_of_other_pairs_Å": {"Ge–Ge": 3.82}, "lowest_mixture_of_other_formulas": [{"formula": "YCo2Ge2", "space_group": "I4/mmm", "share_of_atoms": 0.636, "formation_energy_eV_per_atom": -0.557, "structure_is_from": "the Materials Project"}, {"formula": "Y4Ge3", "space_group": "I-43d", "share_of_atoms": 0.255, "formation_energy_eV_per_atom": -1.013, "structure_is_by_analogy": true}, {"formula": "Co", "share_of_atoms": 0.109}], "energy_above_that_mixture_meV_per_atom": 52}, "notes_on_the_results": {"notes": ["Another structure of this formula, one from Alexandria in space group Immm, lies 14 meV per atom above the crystal."]}, "run_times": {"relaxation_and_ground_state": ["The learned potential PET-OMat, first guess at the structure, which DFT may not use (11 atoms): 10 s on 4 vCPUs (AMD EPYC).", "r²SCAN single point, 7 runs: from 16 s (11 atoms, 6×6×6 k-mesh, light settings) to 82 s (11 atoms, 8×8×8 k-mesh, spin-polarised) on 4 vCPUs (Intel Xeon), summing to 5.6 min.", "r²SCAN single point, 4 runs (22 atoms, spin-polarised): from 16 s (256 k-points) to 64 s (108 k-points, light settings) on 16 vCPUs, summing to 2.4 min.", "r²SCAN relaxation, 2 runs (spin-polarised, 4 steps): 13 s (11 atoms, 6×6×6 k-mesh) and 46 s (22 atoms, 256 k-points) on 16 vCPUs.", "r²SCAN single point with band energies (22 atoms, 256 k-points, bands at 51 k-points, spin-polarised): 41 s on 16 vCPUs (Intel Xeon).", "Together these used 88 vCPU-minutes."]}}